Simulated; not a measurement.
{"formula": "C15H12S4", "space_group": "P2_12_12", "property": "refractive index and optical absorption", "method": {"name": "r²SCAN+rVV10 by independent particles, moved to HSE06's gap, without excitons, local fields, phonons or spin–orbit coupling", "program": "dft", "known_error": "In our tests on three crystals of molecules or rare-gas atoms the refractive index was 6 to 9% too high, partly because their relaxed cells are denser than the measured ones."}, "notes": ["Local fields, which are strong in a molecule or a molecular ion, would lower the index most along its bonds, and can halve the birefringence.", "The onsets rest on HSE06's gap, which is too narrow in such crystals, and leave out excitons, which lower a real edge and so take back much of that error, or reverse it. In our two tests, that gap lay 0.3 and 0.4 eV above the measured edge of absorption.", "Coordinates of k are in the reciprocal axes of the conventional cell."], "caution": "The crystal's structure or ground state is in some doubt; see the notes after the results.", "values": {"refractive_index_at_long_wavelengths": 2.03, "electronic_permittivity": 4.12, "refractive_index_at_589_nm": 2.17, "refractive_index_at_589_nm_by_polarisation": {"along a": 2.33, "along b": 2.29, "along c": 1.86}, "birefringence_at_long_wavelengths": 0.369, "birefringence_at_589_nm": 0.465, "abbe_number": null, "onset_of_direct_absorption_at_1_per_μm_eV": 2.73, "onset_above_band_gap_eV": 0.15, "onset_of_direct_absorption_at_10_per_μm_eV": 2.8, "direct_absorption_at_589_nm_per_μm": 0, "efficiency_of_an_ideal_solar_cell_0.5_μm_thick_by_direct_absorption_percent": 7.5}, "structure": {"cell": {"a": 11.495, "b": 14.403, "c": 4.105}, "sites": [["C", "2a", 0, 0, 0.1852], ["C", "4c", -0.0002, 0.2819, 0.7471], ["C", "4c", -0.0015, 0.3643, 0.9212], ["C", "4c", 0.1055, 0.1404, 0.5429], ["C", "4c", 0.1025, 0.2297, 0.7181], ["C", "4c", 0.0997, 0.3969, 0.0672], ["C", "4c", 0.2042, 0.2643, 0.8632], ["C", "4c", 0.2028, 0.3472, 0.0343], ["H", "4c", 0.0824, 0.5976, 0.9431], ["H", "4c", 0.0802, 0.7407, 0.632], ["H", "4c", 0.0771, 0.0119, 0.036], ["H", "4c", 0.0987, 0.4604, 0.2091], ["H", "4c", 0.2183, 0.8729, 0.8527], ["H", "4c", 0.2163, 0.7245, 0.1586], ["S", "4c", 0.0316, 0.8966, 0.4123], ["S", "4c", 0.2246, 0.0786, 0.4847]], "relaxed_in": "r²SCAN+rVV10", "starting_structure": "a measured one from the Crystallography Open Database"}, "ground_state": {"method": "r²SCAN+rVV10", "program": "dft", "energy_above_hull_meV_per_atom": 175, "magnetic_order": "none"}, "notes_on_the_results": {"notes": ["Every transition is moved up by 0.81 eV, which makes the least direct gap 2.69 eV, as in HSE06. The band gap in HSE06 is 2.57 eV, and without phonons nothing is absorbed between the two.", "The transition across r²SCAN+rVV10's least direct gap, at the zone-boundary point k = (0, 0, 0.5), is weak: its Kane energy 2|p|²/m is 0.06 eV, as a mean over polarisations (0.18 along a, 0.00 along b and 0.00 along c). The first transition at that point whose mean Kane energy is 1 eV or more lies 0.72 eV higher.", "Some polarisation reaches 1 per μm at 2.70 eV, and at 2.98 eV all of them do, a spread of 0.28 eV. By axis, it is first reached at 2.70 eV along a, 2.73 eV along b and 2.96 eV along c. In between, the strongest absorption falls back to 0.79 per μm, at 2.94 eV.", "Up to 10 eV, the mean ε₂, smoothed by 0.1 eV, has peaks of 0.96 at 2.8 eV, 5.7 at 3.8 eV, 4.5 at 6.2 eV and 3.5 at 6.7 eV.", "The mean index rises by 0.1689 from 656 to 486 nm, for an Abbe number of 6.9, which doesn't count, since the crystal absorbs at or near those wavelengths.", "Sunlight (AM1.5G) offers 5.3 mA/cm² above the band gap of 2.57 eV, of which a film 500 nm thick on a mirror, with no reflection at its front, absorbs 3.6 by direct transitions. With only the radiative loss of a perfect absorber with that gap, a film's efficiency would be 7.5%.", "The remaining notes are on the crystal's structure and ground state.", "Its volume ends 6% smaller than in the measured structure from which it began. The calculation leaves out thermal and zero-point expansion.", "In our tests on crystals of molecules, so narrow a gap in r²SCAN+rVV10 was typically 25 to 40% narrower than HSE06's, which may itself be too narrow."]}, "run_times": {"this_property": ["HSE06 single point with band energies (62 atoms, 12 k-points, bands at 4 k-points): 47 s on 32 vCPUs (Intel Xeon).", "r²SCAN+rVV10 single point with independent-particle optics (62 atoms, 24 k-points, 254 bands, k·p interpolation between the k-points): 56 s on 16 vCPUs (AMD EPYC).", "r²SCAN+rVV10 single point with independent-particle optics (62 atoms, 24 k-points, 1 k-point for the optics, 82 empty bands): 38 s on 16 vCPUs (Intel Xeon).", "Together these used 50 vCPU-minutes."]}}